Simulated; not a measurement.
{"formula": "Rh4Ir5", "space_group": "I4/mmm", "property": "Mössbauer parameters", "of": {"nucleus": "193Ir"}, "method": {"name": "r²SCAN", "program": "dft", "known_error": "These runs use's own PAW data, which differ from the ground state's."}, "notes": ["Spin–orbit coupling is left out, which can move the gradients at and beside Ir. In our tests it moved some heavy elements' by next to nothing, and Bi's in Bi₂Se₃ by over half."], "caution": "Some of these results are doubtful; see the notes after them.", "values": {"sites": {"Ir1": {"isomer_shift_mm_per_s": 0.36, "quadrupole_splitting_mm_per_s": -0.3, "Vzz_1e21_V_per_m2": -1.97, "asymmetry": 0, "Vzz_axis": "along c"}, "Ir2": {"isomer_shift_mm_per_s": 0.4, "quadrupole_splitting_mm_per_s": -0.18, "Vzz_1e21_V_per_m2": -1.15, "asymmetry": 0.49, "Vzz_axis": "at right angles to c"}}, "mean_isomer_shift_mm_per_s": 0.4}, "structure": {"cell": {"a": 8.115, "c": 3.824}, "sites": [["Rh", "8i", 0.3303, 0, 0], ["Ir", "2a", 0, 0, 0], ["Ir", "8h", 0.3337, 0.3337, 0]], "relaxed_in": "r²SCAN", "starting_structure": "a calculated one from the Alexandria database"}, "ground_state": {"method": "r²SCAN", "program": "dft", "energy_above_hull_meV_per_atom": 2, "magnetic_order": "none"}, "notes_on_the_results": {"notes": ["The parameters are for atoms at rest. Velocities are for the γ ray of 73 keV. The splitting has the sign of eQVzz, for the ground level's tabulated quadrupole moment Q of +751 mb (Stone, IAEA, INDC(NDS)-0833, 2021). A site's number counts its element's sites in the structure's order.", "At Ir2, a coarser mesh of k-points changes the quadrupole splitting by 0.02 mm/s.", "By Löwdin's projections in the DFT code, Ir1's d orbitals hold 7.84 electrons, and dxy + dx²−y² − (dxz + dyz)/2 − dz² is +0.01, with z along the axis of Vzz; Ir2's d orbitals hold 7.83 electrons, and dxy + dx²−y² − (dxz + dyz)/2 − dz² is +0.01, with z along the axis of Vzz. These counts move charge from anions to cations, so they compare only between sites with like neighbours, and to about 0.03 electron. A positive imbalance makes Vzz more positive, but uneven p orbitals, which aren't counted, often outweigh it.", "The isomer shift is against Ir metal, from the density at the nucleus by a straight line that is fitted to the measured shifts of 7 sites. So few sites make the known error itself unsure, and five of them are complex ions, which we calculated in salts of our own choice."]}, "run_times": {"this_property": ["r²SCAN single point with electric field gradients (9 atoms, 3,000 k-points): 48 s on 4 vCPUs (Intel Xeon).", "r²SCAN single point with electric field gradients on a coarser k-mesh as a check (9 atoms, 1,536 k-points): 41 s on 4 vCPUs (Intel Xeon).", "r²SCAN single point (9 atoms, 648 k-points): 25 s on 4 vCPUs (AMD EPYC).", "Together these used 7.6 vCPU-minutes."]}}